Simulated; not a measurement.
{"formula": "KNa2CuF6", "space_group": "P2_1/c", "property": "orbital make-up of the electronic states", "method": {"name": "r²SCAN, with Löwdin's projections of the states", "program": "our DFT code", "known_error": "In our tests on 61 crystals, our DFT code and VASP agreed within 0.05 eV on a centre and 1 point on a share nine times in ten, but another choice of orbitals often changes a share by 10 to 60% of itself, and typically moves a centre by 0.1 eV, or by 0.3 for an early metal's d and 0.7 for a metal's p."}, "notes": ["Our DFT code projects the states on free atoms' orbitals, made orthogonal by Löwdin's method, and our own script averages over energy, so counts and shares are approximate.", "A shell's centre is the mean energy of the middle 80% of its filled states, over all its element's atoms, and its marks are the means around their 10% and 90% points. Its count includes its share of the bonds, so a formally empty shell has one too.", "What a shell has below the lowest energy that is counted, as in the 2s bands of N, O and F, is left out, so its count can be short.", "Energies are from the valence-band top, and states are counted down to −12 eV, or −17 for K 3p. A shell may have gaps between its marks, so its centre is a mean and needn't be a level. Weight in a distant band can pull a mark far out, and the centre too.", "The shares of the highest filled and the lowest empty state are means over any states that are degenerate with them. Those within 0.3 eV can differ, since a flatter band nearby can outweigh that state.", "The rest of the states lies in shells that aren't named, such as most elements' outer s, or in no orbital, as between the atoms. Most metals' empty p shells aren't projected on, so their neighbours' counts and shares take in part of that weight.", "The remaining notes are on the crystal's structure and ground state.", "r²SCAN can choose the wrong magnetic order, or give one to a crystal that really has none."], "caution": "The crystal's structure or ground state is in some doubt; see the notes after the results.", "values": {"filled_shells": {"K 3p": {"electrons_per_atom": 6.0, "centre_eV": -10.06, "lower_mark_eV": -10.1, "upper_mark_eV": -10.0}, "Cu 3d": {"electrons_per_atom": 8.7, "centre_eV": -3.06, "lower_mark_eV": -5.1, "upper_mark_eV": -0.6}, "F 2p": {"electrons_per_atom": 5.7, "centre_eV": -1.76, "lower_mark_eV": -3.7, "upper_mark_eV": -0.7}}, "shares_within_0.3_eV_of_the_valence_band_top_percent": {"F 2p": 70, "Cu 3d": 27, "the rest": 2}, "shares_within_0.3_eV_of_the_conduction_band_bottom_percent": {"Cu 3d": 57, "F 2p": 40, "the rest": 3}, "shares_of_the_highest_filled_state_percent": {"F 2p": 70, "Cu 3d": 28, "the rest": 2}, "shares_of_the_lowest_empty_state_percent": {"Cu 3d": 57, "F 2p": 40, "the rest": 3}, "other_spins_edge_below_the_valence_band_top_eV": 0.62, "other_spins_edge_above_the_conduction_band_bottom_eV": 4.51, "top_and_bottom_have_opposite_spins": true}, "structure": {"cell": {"a": 5.563, "b": 6.081, "c": 9.76, "beta": 123.83}, "sites": [["K", "2a", 0, 0, 0], ["Na", "4e", 0.2126, 0.0253, 0.7161], ["Cu", "2d", 0.5, 0, 0.5], ["F", "4e", 0.1911, 0.1486, 0.483], ["F", "4e", 0.2297, 0.7272, 0.8677], ["F", "4e", 0.4366, 0.1428, 0.3088]], "relaxed_in": "r²SCAN", "starting_structure": "a calculated one from the Alexandria database"}, "ground_state": {"method": "r²SCAN", "program": "our DFT code", "energy_above_hull_meV_per_atom": 46, "magnetic_order": "ferromagnetic", "kind_of_order_is_decided_in_this_method": false}, "notes_on_the_results": {"notes": ["The highest energy at which K 3p holds most of the states is −10.00 eV, and the next band begins 4.55 eV above that.", "The remaining notes are on the crystal's structure and ground state.", "The magnetic order is undecided, since the lowest states are too close to rank with confidence.", "The gap depends on the order: in r²SCAN and on the same k-points, another state, with opposed spins and no net moment, has a gap that is 0.05 eV wider.", "Without a U, the gap in r²SCAN of a compound with moments on an open d shell can be several times too narrow."]}, "run_times": {"this_property": ["Our DFT code, r²SCAN single point with density of states (20 atoms, 60 k-points, 630-point k-mesh for the density of states, spin-polarised): 1.8 min on 16 vCPUs (Intel Xeon)."]}}